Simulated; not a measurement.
{"material": "amorphous SiO₂/largely crystalline HfO₂ with an oxide layer of 75% P and 25% Y", "family": "dipole layers between amorphous silica and largely crystalline hafnia", "design": {"dopant": "P", "codopant": "Y", "share": 25}, "added_cations_1e14_per_cm2": {"P": 5.44, "Y": 1.81}, "method": "Learned potentials made this structure. NEP89 quenched the two films, and PET-MAD relaxed them, and then, with every mass set to 25 u, melted the middle of the stack at 5000 K, held it at 3200 K for 4.5 ps, cooled it to 1400 K in 9 ps and then to 100 K, and relaxed it. r²SCAN at 500 eV (PAW, Γ point, dipole correction) then relaxed it for up to 12 steps, towards 0.12 eV/Å. Atoms tagged 0 stayed where the potentials put them, and those tagged 2 moved as one body. The undoped stacks' and crystalline oxides' values were calculated beforehand in the DFT code, with the same PAW files. A threshold shift is the vacuum step of a blank, which is the same stack with a layer of HfO₂, less this stack's. Each film's order is measured by the strongest Bragg peak of its outermost 12 cations, which is 1 in a perfect crystal. With only that many atoms, even a glass has a sizeable peak by chance. They are mostly atoms that are held during the melt, so either film can be less ordered nearer the layer. A cell counts only if a chain of bonds to oxygen joins the silica to the hafnia. By our own rule, a bond is within 1.25 times the sum of two covalent radii, or 3.1 Å for Ag, Cd, Hg, Tl, Pb, Bi and Po. This test wasn't applied to the blank's cells, or to those of the check against measurements. In trials with P alone, no chain of bonds joined the silica to the hafnia in 3 of 16 cells. The shift of such a cell is that of two separate faces with the oxide between them, and not of a bonded gate stack.", "check_against_measurements": "This method missed its check: for six elements, differences between mean shifts were 0.32 V off, where 0.25 was allowed and predicting no change gives 0.44. That supports a large change's direction, and not its size. The other quantities are unchecked. No measured shift was compared for P. Measured with Y alone, in other stacks: −0.14 V for 0.1 nm of its oxide, and −0.22 V for 0.7 nm (Zheng et al., IEEE Transactions on Electron Devices, 2022).", "limits": "There is no silicon channel, gate metal or fixed charge, and the layer was put at the interface by hand. The potentials have no explicit long-range electrostatics. PET-MAD's energies favour large dipoles more than r²SCAN's do, so it probably exaggerates differences between layers. The slab's free faces can set its gap. The melt's height is fixed by an assumed volume for each oxide, which the added thickness mostly repeats.", "zero_of_the_shifts": "The blank only adds HfO₂ to HfO₂, which should shift nothing, yet its vacuum step lies 0.26 ± 0.05 V from that of the stack with no layer, for an unknown cause. So the zero of these shifts is unsure by about that much, and those from the blank were mostly more negative than the measured ones.", "threshold_shift_of_all_cells_V": {"mean": -0.42, "standard_error": 0.111, "cells": 114, "mean_from_the_stack_with_no_layer": -0.139}, "r2SCAN": {"vacuum_step_hafnia_less_silica_eV": -1.502, "slab_gap_eV": 4.061, "highest_filled_state_shares": {"O": 0.95, "Si": 0.01, "Hf": 0.02, "P": 0.01, "Y": 0.01}, "lowest_empty_state_shares": {"O": 0.42, "Si": 0.0, "Hf": 0.58, "P": 0.0, "Y": 0.0}, "threshold_shift_V": -0.501, "largest_force_left_eV_per_angstrom": 0.1, "dopants": {"P": {"effective_coordination_number": 3.95, "oxygen_bond_angstrom": 1.537, "share_of_its_oxygens_on_Si": 0.17, "share_of_its_oxygens_on_Hf": 0.67}, "Y": {"effective_coordination_number": 4.76, "oxygen_bond_angstrom": 2.21, "share_of_its_oxygens_on_Si": 0.2, "share_of_its_oxygens_on_Hf": 0.4}}, "strongest_Bragg_peak_of_the_outermost": {"Hf": 1.0, "Si": 0.62}, "fewest_bonds_to_cut_to_part_the_films": 4, "Si_O_Si_bridges": 46, "oxygens_on_one_Si": 5, "O_O_bonds": 0}, "structure_from_the_learned_potentials": {"cell_angstrom": [10.5, 10.5, 31.0], "elements": "O O Si O Si Si Si O O O O Si O O O O O O O Si O Si O Si O Si Si O O Si O Si O O O O O Si O O Si O Si Si O O Si O O O O Si Si O O O Si O Si O O O O O O O O Si O Si Si O Hf O O Hf O Hf O O Hf O Hf O O O O O Hf Hf O O Hf O O O O Hf O O Hf O O O O O O O Hf Hf O O O O Hf O Hf O Hf Hf O O Hf Hf Hf O O Hf O O Hf O Hf O O O O Hf O Hf O O O O O O O P O O O O Y P P O O O O O P Y O P O O O O P O", "tags": "01110001101101101001010101101101101111000100010111111011000110001001110122111111122221211221121121211211112212212122222112221121222221112211212111111111111111111111111111", "positions_angstrom": [[1.367, 3.552, 9.375], [2.109, 4.771, 11.578], [6.939, 4.805, 9.932], [7.029, 1.231, 13.655], [2.68, 0.043, 7.58], [1.785, 3.06, 7.879], [7.221, 2.867, 6.264], [3.2, 10.46, 11.744], [9.522, 8.426, 11.816], [1.906, 1.447, 7.812], [6.98, 9.091, 11.984], [3.069, 8.868, 12.089], [5.672, 4.278, 8.967], [0.89, 8.906, 14.311], [5.663, 6.521, 13.7], [3.459, 10.0, 8.926], [3.795, 2.012, 13.063], [0.466, 3.497, 6.954], [2.461, 7.602, 8.906], [2.089, 2.282, 13.331], [6.526, 1.433, 5.863], [2.094, 7.635, 14.503], [8.234, 2.994, 7.616], [6.99, 10.327, 10.884], [9.153, 5.465, 6.886], [6.605, 5.754, 12.626], [8.455, 1.14, 12.969], [6.089, 9.77, 7.097], [8.26, 0.691, 11.385], [8.177, 8.214, 12.666], [8.081, 5.749, 9.204], [0.387, 9.063, 11.263], [1.466, 2.312, 11.824], [5.876, 3.805, 6.477], [1.521, 1.058, 14.208], [1.679, 8.166, 11.616], [6.024, 5.47, 11.141], [2.16, 3.34, 10.78], [10.291, 7.312, 8.199], [7.688, 7.738, 7.674], [4.943, 3.433, 7.788], [9.452, 0.218, 13.863], [8.811, 6.591, 8.007], [9.366, 3.856, 6.734], [3.839, 0.305, 6.432], [4.101, 8.245, 11.017], [5.399, 0.698, 6.829], [3.597, 2.499, 10.538], [10.075, 4.865, 12.46], [7.34, 4.381, 13.221], [3.237, 8.536, 13.633], [1.163, 4.987, 12.94], [8.718, 3.97, 12.285], [5.242, 8.067, 8.887], [8.004, 3.864, 10.804], [1.672, 3.739, 13.921], [3.756, 8.474, 9.458], [8.5, 3.417, 5.344], [6.584, 8.789, 8.264], [5.596, 0.742, 11.075], [1.341, 6.397, 13.683], [1.533, 9.385, 7.284], [3.312, 3.668, 7.577], [7.314, 9.8, 9.313], [7.884, 6.675, 12.373], [0.505, 9.265, 9.676], [5.182, 1.82, 8.019], [0.527, 10.345, 13.708], [9.198, 2.569, 12.87], [4.108, 1.267, 11.525], [1.046, 8.33, 8.462], [0.62, 10.414, 12.077], [8.406, 9.651, 24.121], [4.908, 0.587, 25.648], [0.134, 4.62, 17.169], [9.575, 7.478, 18.74], [7.661, 6.802, 19.301], [1.363, 4.322, 18.955], [5.801, 8.947, 19.604], [4.995, 9.499, 22.018], [9.997, 10.017, 20.911], [10.153, 5.519, 23.84], [1.401, 4.4, 24.125], [3.156, 0.263, 23.837], [3.154, 5.511, 23.83], [9.033, 7.572, 16.711], [10.156, 0.268, 23.829], [3.146, 4.717, 20.185], [9.396, 3.183, 20.689], [6.655, 6.987, 25.222], [1.403, 0.585, 25.65], [3.681, 1.116, 20.988], [4.08, 9.829, 20.111], [1.401, 3.028, 25.6], [1.026, 3.22, 20.944], [1.235, 10.239, 22.067], [4.9, 3.029, 25.603], [6.578, 2.946, 18.129], [3.153, 2.985, 23.643], [9.549, 2.372, 16.353], [6.657, 8.462, 21.459], [8.402, 5.839, 25.656], [2.886, 8.355, 20.602], [8.702, 4.587, 22.006], [10.275, 5.44, 19.9], [0.863, 0.547, 17.444], [10.154, 8.242, 23.643], [6.654, 8.24, 23.639], [3.293, 7.016, 21.872], [10.155, 6.989, 25.228], [4.905, 5.838, 25.645], [1.515, 6.124, 22.11], [10.156, 2.992, 23.642], [7.591, 3.753, 19.914], [3.155, 6.984, 25.218], [3.155, 8.237, 23.634], [10.156, 1.736, 25.223], [6.656, 0.268, 23.832], [6.656, 1.734, 25.227], [2.026, 1.571, 21.697], [8.022, 6.908, 21.843], [8.406, 0.586, 25.649], [1.404, 9.651, 24.121], [3.155, 1.734, 25.228], [6.99, 5.451, 20.869], [8.31, 9.562, 21.946], [8.404, 8.281, 25.595], [10.05, 6.349, 21.77], [4.904, 8.279, 25.592], [8.407, 3.027, 25.597], [4.904, 4.396, 24.124], [6.656, 5.515, 23.833], [8.405, 4.403, 24.127], [3.486, 6.604, 14.983], [5.461, 5.277, 19.264], [10.191, 7.974, 20.671], [1.407, 8.279, 25.594], [4.906, 9.65, 24.121], [9.254, 1.34, 21.075], [9.278, 0.622, 17.521], [1.407, 5.838, 25.651], [3.178, 0.216, 18.441], [6.65, 2.989, 23.646], [5.325, 6.794, 21.521], [9.392, 9.556, 18.926], [3.6, 7.788, 17.9], [8.627, 9.939, 16.135], [1.878, 1.014, 18.47], [1.079, 7.572, 18.434], [4.538, 4.456, 14.262], [1.748, 7.611, 16.149], [1.198, 0.756, 19.869], [5.699, 2.66, 14.42], [9.526, 3.585, 17.28], [2.259, 7.151, 17.539], [5.524, 5.831, 16.163], [5.729, 2.58, 16.459], [7.638, 1.341, 18.308], [4.843, 2.926, 19.324], [2.402, 5.624, 17.759], [8.135, 8.507, 15.868], [5.76, 7.202, 17.925], [8.268, 8.275, 14.323], [4.765, 5.834, 14.85], [9.958, 2.926, 18.694], [6.705, 8.372, 16.321], [2.143, 2.532, 18.363], [5.226, 4.236, 21.5], [4.595, 4.227, 20.075], [8.119, 4.165, 17.332]]}, "structure_after_r2SCAN": {"cell_angstrom": [10.5, 10.5, 31.0], "elements": "O O Si O Si Si Si O O O O Si O O O O O O O Si O Si O Si O Si Si O O Si O Si O O O O O Si O O Si O Si Si O O Si O O O O Si Si O O O Si O Si O O O O O O O O Si O Si Si O Hf O O Hf O Hf O O Hf O Hf O O O O O Hf Hf O O Hf O O O O Hf O O Hf O O O O O O O Hf Hf O O O O Hf O Hf O Hf Hf O O Hf Hf Hf O O Hf O O Hf O Hf O O O O Hf O Hf O O O O O O O P O O O O Y P P O O O O O P Y O P O O O O P O", "tags": "01110001101101101001010101101101101111000100010111111011000110001001110122111111122221211221121121211211112212212122222112221121222221112211212111111111111111111111111111", "positions_angstrom": [[1.367, 3.552, 9.375], [2.064, 4.786, 11.566], [6.919, 4.821, 9.927], [6.935, 1.258, 13.662], [2.68, 0.043, 7.58], [1.785, 3.06, 7.879], [7.221, 2.867, 6.264], [3.125, 10.479, 11.706], [9.423, 8.453, 11.762], [1.906, 1.447, 7.812], [6.851, 9.07, 11.885], [3.008, 8.893, 12.069], [5.672, 4.278, 8.967], [0.789, 8.934, 14.19], [5.57, 6.508, 13.686], [3.459, 10.0, 8.926], [3.72, 2.014, 13.035], [0.466, 3.497, 6.954], [2.461, 7.602, 8.906], [2.02, 2.302, 13.31], [6.526, 1.433, 5.863], [1.98, 7.667, 14.416], [8.234, 2.994, 7.616], [6.926, 10.346, 10.854], [9.153, 5.465, 6.886], [6.534, 5.762, 12.616], [8.366, 1.166, 12.992], [6.089, 9.77, 7.097], [8.182, 0.685, 11.419], [8.058, 8.234, 12.578], [8.081, 5.749, 9.204], [0.311, 9.092, 11.254], [1.415, 2.325, 11.798], [5.876, 3.805, 6.477], [1.45, 1.078, 14.176], [1.606, 8.208, 11.625], [5.985, 5.495, 11.115], [2.135, 3.356, 10.778], [10.291, 7.312, 8.199], [7.688, 7.738, 7.674], [4.943, 3.433, 7.788], [9.375, 0.275, 13.91], [8.811, 6.591, 8.007], [9.366, 3.856, 6.734], [3.839, 0.305, 6.432], [4.052, 8.248, 11.024], [5.399, 0.698, 6.829], [3.566, 2.525, 10.529], [10.009, 4.87, 12.422], [7.273, 4.393, 13.203], [3.165, 8.574, 13.618], [1.089, 4.994, 12.902], [8.653, 3.976, 12.276], [5.242, 8.067, 8.887], [7.948, 3.856, 10.796], [1.581, 3.753, 13.894], [3.756, 8.474, 9.458], [8.5, 3.417, 5.344], [6.584, 8.789, 8.264], [5.533, 0.757, 11.036], [1.256, 6.418, 13.605], [1.533, 9.385, 7.284], [3.312, 3.668, 7.577], [7.314, 9.8, 9.313], [7.82, 6.676, 12.375], [0.505, 9.265, 9.676], [5.182, 1.82, 8.019], [0.431, 10.395, 13.67], [9.127, 2.581, 12.864], [4.049, 1.276, 11.499], [1.046, 8.33, 8.462], [0.484, 10.47, 12.038], [7.918, 9.734, 23.871], [4.42, 0.669, 25.399], [-0.382, 4.793, 17.002], [9.151, 7.593, 18.599], [7.195, 6.975, 19.172], [0.863, 4.452, 18.786], [5.337, 9.097, 19.343], [4.528, 9.633, 21.754], [9.524, 10.174, 20.696], [9.665, 5.602, 23.59], [0.914, 4.483, 23.875], [2.668, 0.346, 23.587], [2.666, 5.593, 23.581], [8.569, 7.772, 16.615], [9.668, 0.351, 23.579], [2.681, 4.999, 20.08], [8.918, 3.301, 20.524], [6.168, 7.069, 24.972], [0.916, 0.668, 25.4], [3.175, 1.203, 20.745], [3.583, 9.903, 19.866], [0.913, 3.11, 25.35], [0.563, 3.38, 20.734], [0.772, 10.363, 21.83], [4.413, 3.111, 25.354], [6.074, 3.106, 18.046], [2.666, 3.067, 23.393], [9.008, 2.554, 16.184], [6.183, 8.602, 21.193], [7.915, 5.922, 25.406], [2.388, 8.451, 20.427], [8.238, 4.728, 21.8], [9.795, 5.629, 19.692], [0.341, 0.723, 17.212], [9.666, 8.324, 23.393], [6.167, 8.323, 23.389], [2.8, 7.036, 21.598], [9.668, 7.072, 24.978], [4.417, 5.92, 25.395], [1.012, 6.204, 21.915], [9.668, 3.075, 23.392], [7.093, 3.868, 19.8], [2.668, 7.066, 24.968], [2.667, 8.319, 23.384], [9.668, 1.818, 24.973], [6.169, 0.35, 23.582], [6.168, 1.816, 24.977], [1.554, 1.689, 21.481], [7.549, 7.047, 21.672], [7.918, 0.668, 25.399], [0.917, 9.733, 23.871], [2.667, 1.816, 24.978], [6.513, 5.583, 20.752], [7.816, 9.693, 21.696], [7.916, 8.363, 25.345], [9.564, 6.515, 21.599], [4.416, 8.361, 25.343], [7.919, 3.11, 25.347], [4.416, 4.478, 23.874], [6.168, 5.598, 23.583], [7.917, 4.485, 23.877], [3.362, 6.631, 14.952], [5.016, 5.392, 19.113], [9.73, 8.136, 20.496], [0.919, 8.362, 25.344], [4.418, 9.732, 23.871], [8.8, 1.488, 20.979], [8.755, 0.779, 17.349], [0.919, 5.921, 25.401], [2.634, 0.327, 18.226], [6.162, 3.071, 23.396], [4.858, 6.923, 21.286], [8.95, 9.722, 18.73], [3.208, 7.855, 17.872], [7.975, 10.115, 16.012], [1.359, 1.161, 18.251], [0.657, 7.663, 18.244], [4.377, 4.466, 14.137], [1.522, 7.66, 16.017], [0.666, 0.923, 19.645], [5.569, 2.677, 14.383], [9.013, 3.754, 17.126], [1.888, 7.218, 17.437], [5.323, 5.743, 16.124], [5.3, 2.553, 16.396], [7.195, 1.532, 18.247], [4.269, 3.107, 19.185], [1.992, 5.693, 17.622], [7.672, 8.64, 15.708], [5.381, 7.306, 17.757], [8.045, 8.41, 14.216], [4.612, 5.814, 14.784], [9.478, 3.096, 18.528], [6.223, 8.374, 16.009], [1.645, 2.679, 18.158], [4.711, 4.378, 21.369], [4.098, 4.41, 19.937], [7.604, 4.323, 17.219]]}, "notes_on_the_results": {"note": "This is one small cell. Its step scatters from cell to cell by 0.6 to 1.2 V, depending on the layer, so only the mean of many is a prediction. A state's shares are as the DFT code divides it among the atoms, and another division would give other shares. In 26 of the 114 cells in the mean, cutting 3 bonds or fewer would part the two films. The other 88 have a mean shift of −0.44 ± 0.13 V."}, "run_times": ["melt and quench of 2 cells with the learned potential PET-MAD, 64 runs (170 atoms): 2,610 to 5,539 s each on 4 vCPUs (AMD EPYC, Intel Xeon).", "r²SCAN relaxation, 128 runs (170 atoms): 126 to 662 s each on 16 vCPUs (AMD EPYC, Intel Xeon).", "HSE06 single point, 3 runs (170 atoms): 481 to 887 s each on 16 vCPUs (AMD EPYC, Intel Xeon)."]}